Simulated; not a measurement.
{"formula": "Au3Cd", "space_group": "Pm-3m", "property": "electric field gradients and quadrupole couplings", "method": {"name": "r²SCAN", "program": "dft", "known_error": "These runs use's own PAW data, which differ from the ground state's."}, "notes": ["The gradients are for atoms at rest. Vzz is the tensor's principal value of largest size. A coupling is the size of eQVzz/h, for the isotope's tabulated quadrupole moment Q (Stone, IAEA, INDC(NDS)-0833, 2021).", "Spin–orbit coupling is left out, which can move the gradients at and beside Au. In our tests it moved some heavy elements' by next to nothing, and Bi's in Bi₂Se₃ by over half."], "values": {"sites": {"Au": {"Vzz_1e21_V_per_m2": -7.55, "asymmetry": 0.0, "Vzz_axis": "along ⟨100⟩", "isotope": "197Au", "quadrupole_coupling_size_MHz": 99.9, "highest_NQR_line_MHz": 49.9}, "Cd": {"Vzz_1e21_V_per_m2": 0.0}}}, "structure": {"cell": {"a": 4.162}, "sites": [["Au", "3c", 0, 0.5, 0.5], ["Cd", "1a", 0, 0, 0]], "relaxed_in": "r²SCAN", "starting_structure": "a calculated one from the Materials Project"}, "ground_state": {"method": "r²SCAN", "program": "dft", "energy_above_hull_meV_per_atom": 0, "magnetic_order": "none"}, "notes_on_the_results": {"notes": ["Among the atoms of Au, Vzz lies along 3 different directions.", "By Löwdin's projections in the DFT code, Au's d orbitals hold 9.80 electrons, and dxy + dx²−y² − (dxz + dyz)/2 − dz² is +0.01, with z along the axis of Vzz. These counts move charge from anions to cations, so they compare only between sites with like neighbours, and to about 0.03 electron. A positive imbalance makes Vzz more positive, but uneven p orbitals, which aren't counted, often outweigh it.", "The gradient at Au is less sure than the known error says. Those of linear gold(I) were 11 to 38% too small, and those of square-planar gold(III) up to 1.9 mm/s off, most of all where the measured one is near zero."]}, "run_times": {"this_property": ["r²SCAN single point with electric field gradients (4 atoms, 13,718 k-points): 29 s on 4 vCPUs (Intel Xeon).", "r²SCAN single point with electric field gradients on a coarser k-mesh as a check (4 atoms, 5,488 k-points): 20 s on 4 vCPUs (Intel Xeon).", "r²SCAN single point (4 atoms, 2,916 k-points): 9 s on 4 vCPUs (AMD EPYC).", "Together these used 3.9 vCPU-minutes."]}}